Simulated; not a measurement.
{"formula": "Pt2In2O7", "space_group": "Fd-3m", "property": "electric field gradients and quadrupole couplings", "method": {"name": "r²SCAN", "program": "dft", "known_error": "In our tests on 74 crystals, 83 quadrupole couplings of various elements lay typically 10% from the measured ones, and within 25% four times in five, though small ones can be far off."}, "notes": ["The gradients are for atoms at rest. Vzz is the tensor's principal value of largest size. A coupling is the size of eQVzz/h, for the isotope's tabulated quadrupole moment Q (Stone, IAEA, INDC(NDS)-0833, 2021). A site's number counts its element's sites in the structure's order.", "Spin–orbit coupling is left out, which can move the gradients at and beside Pt and In. In our tests it moved some heavy elements' by next to nothing, and Bi's in Bi₂Se₃ by over half.", "The remaining notes are on the crystal's structure and ground state.", "In our tests on compounds of Rh, Ir, Pd, Pt or Au with oxygen or a halogen, the gap in r²SCAN was typically 30 to 50% narrower than HSE06's, which may itself be too wide.", "With spin–orbit coupling a gap in r²SCAN is usually too narrow, so it needn't be nearer the real one than the gap without."], "structure": {"origin_choice": 2, "cell": {"a": 9.993}, "sites": [["Pt", "16c", 0, 0, 0], ["In", "16d", 0.5, 0.5, 0.5], ["O", "8b", 0.375, 0.375, 0.375], ["O", "48f", 0.3426, 0.125, 0.125]], "relaxed_in": "r²SCAN", "starting_structure": "a calculated one from the Materials Project"}, "values": {"sites": {"Pt": {"Vzz_1e21_V_per_m2": null}, "In": {"Vzz_1e21_V_per_m2": -9.13, "asymmetry": 0.0, "Vzz_axis": "along ⟨111⟩ (towards a neighbouring O)", "isotope": "115In", "quadrupole_coupling_size_MHz": 170, "highest_NQR_line_MHz": 28.4}, "O1": {"Vzz_1e21_V_per_m2": 0.0}, "O2": {"Vzz_1e21_V_per_m2": -10.7, "asymmetry": 0.74, "isotope": "17O", "quadrupole_coupling_size_MHz": 6.6, "highest_NQR_line_MHz": 1.82}}}, "ground_state": {"method": "r²SCAN", "program": "dft", "energy_above_hull_meV_per_atom": 0, "magnetic_order": "none"}, "notes_on_the_results": {"notes": ["In 10²¹ V/m², Vzz comes out as +3.98 (asymmetry 0.00) at Pt. That isn't given as a value, since it's what is left of large parts that cancel, on which our codes have disagreed.", "Among the atoms of In, Vzz lies along 4 different directions.", "By Löwdin's projections, In's p orbital along the axis of Vzz holds 0.39 electrons, and the two across it 0.39 each on average. These counts move charge from anions to cations, so they compare only between sites with like neighbours, and to about 0.03 electron. In our tests an imbalance of under 0.2 electron followed the gradient poorly."]}, "run_times": {"this_property": ["r²SCAN single point with electric field gradients (22 atoms, 6×6×6 k-mesh): 9 s on 4 vCPUs (AMD EPYC).", "r²SCAN single point (22 atoms, 6×6×6 k-mesh): 13 s on 4 vCPUs (AMD EPYC).", "Together these used 88 vCPU-seconds."]}}